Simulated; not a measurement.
{"formula": "Ba2Sc2O5", "space_group": "Pbam", "property": "Seebeck coefficient against doping and temperature", "of": {"carriers": "holes"}, "method": {"name": "Boltzmann equation at a constant relaxation time, on r²SCAN's bands with spin–orbit coupling", "program": "The DFT code and BoltzTraP2 26.3.1", "known_error": "In our only tests with gaps over 1 eV in r²SCAN, on three oxides and TiCoSb, whose gaps reach 2.2 eV, it fell short of all 14 measured coefficients, typically by a third. Our checks add no k-points between the lines that a note describes, so a value can occasionally be off by several times what they show, above all where many bands cross near an edge, as in a supercell."}, "notes": ["Each mass is that of one parabolic band with as many holes and the same conductivity or Seebeck coefficient.", "While one sign of carrier conducts, the coefficient depends on how the relaxation time changes with energy, and not on its length. The second set of values has scattering in proportion to the density of states, which in doped crystals missed measurements by more, nearly always falling short, and sometimes had the wrong sign.", "Doping only moves the Fermi level in the static crystal's bands, which is crude at 10²¹ per cm³. Phonon drag and polarons are left out, and whether the crystal can be so doped or so heated isn't calculated.", "The remaining notes are on the crystal's structure and ground state.", "The gap in r²SCAN is typically 20 to 30% too narrow, by our tests."], "caution": "Some of these results are doubtful; see the notes after them.", "structure": {"cell": {"a": 5.967, "b": 11.808, "c": 3.996}, "sites": [["Ba", "4g", 0.2344, 0.1264, 0], ["Sc", "4h", 0.2364, 0.8674, 0.5], ["O", "2b", 0, 0, 0.5], ["O", "4g", 0.1928, 0.4013, 0], ["O", "4h", 0.0202, 0.742, 0.5]], "relaxed_in": "r²SCAN", "starting_structure": "a calculated one from the Materials Project"}, "values": {"net_doping_per_cm3": [1e+18, 1e+19, 1e+20, 1e+21], "seebeck_coefficient_microvolt_per_K": {"300 K": [732, 533, 336, 143], "600 K": [787, 589, 390, 191], "900 K": [813, 615, 416, 216]}, "seebeck_coefficient_with_scattering_by_density_of_states_microvolt_per_K": {"300 K": [722, 524, 327, 144], "600 K": [796, 598, 400, 204], "900 K": [820, 622, 424, 223]}, "seebeck_coefficient_by_axis_microvolt_per_K": {"a": {"300 K": [723, 524, 326, 128], "600 K": [762, 564, 365, 161], "900 K": [788, 590, 391, 190]}, "b": {"300 K": [648, 449, 250, 55], "600 K": [715, 516, 318, 128], "900 K": [815, 616, 420, 250]}, "c": {"300 K": [745, 546, 348, 154], "600 K": [800, 602, 403, 203], "900 K": [821, 622, 424, 222]}}, "conductivity_over_relaxation_time_1e18_per_ohm_m_s": {"300 K": [0.0055, 0.055, 0.55, 5.2], "600 K": [0.0051, 0.051, 0.51, 4.9], "900 K": [0.0047, 0.047, 0.47, 4.6]}, "conductivity_over_relaxation_time_by_axis_1e18_per_ohm_m_s": {"a": {"300 K": [0.0049, 0.049, 0.48, 4.5], "600 K": [0.0039, 0.039, 0.39, 3.5], "900 K": [0.0032, 0.032, 0.32, 2.9]}, "b": {"300 K": [0.0011, 0.011, 0.1, 0.55], "600 K": [0.00052, 0.0052, 0.05, 0.37], "900 K": [0.00039, 0.0039, 0.039, 0.34]}, "c": {"300 K": [0.011, 0.11, 1.1, 11], "600 K": [0.011, 0.11, 1.1, 11], "900 K": [0.01, 0.1, 1.0, 10]}}, "fermi_level_below_the_valence_band_top_eV": {"300 K": [-0.16, -0.1, -0.04, 0.04], "600 K": [-0.37, -0.25, -0.13, 0.01], "900 K": [-0.59, -0.41, -0.23, -0.03]}, "conductivity_mass_in_electron_masses": {"300 K": [5.1, 5.1, 5.2, 5.4], "600 K": [5.6, 5.6, 5.6, 5.7], "900 K": [6.0, 6.0, 6.0, 6.2]}, "seebeck_mass_in_electron_masses": {"300 K": [6.3, 6.3, 6.3, 5.7], "600 K": [4.9, 4.9, 4.8, 4.4], "900 K": [4.0, 4.0, 3.9, 3.7]}, "highest_power_factor_over_relaxation_time_1e10_W_per_m_K2_s": {"300 K": 11, "600 K": 18, "900 K": 21}, "doping_at_that_power_factor_per_cm3": {"300 K": 7e+20, "600 K": 1e+21, "900 K": 1e+21}, "seebeck_coefficient_at_that_power_factor_microvolt_per_K": {"300 K": 168, "600 K": 191, "900 K": 216}, "gap_of_these_bands_eV": 3.14}, "ground_state": {"method": "r²SCAN", "program": "dft", "energy_above_hull_meV_per_atom": 18, "magnetic_order": "none"}, "notes_on_the_results": {"notes": ["The holes are so heavy that they may hop rather than move in bands, which the calculation assumes.", "The bands have a gap of 3.14 eV, against a gap of 3.14 eV without spin–orbit coupling.", "Within 0.3 eV of their top, the valence bands have maxima at the zone-boundary point k = (0.5, 0.5, 0.5) (one valley, shared by 2 bands). Here k is in the reciprocal axes of the conventional cell. Valleys with a barrier of under 15 meV between them count as one. Where two bands cross, the interpolation can make the crossing look like a valley.", "The sums count the calculated bands' states within 1.2 eV of the band edges, with BoltzTraP2's limit on the Fermi function's argument (fd._FD_XMAX) set to 60. For the second set, our script finds the mean squared velocity at each energy in bins of 0.005 meV, on up to eight randomly shifted k-meshes.", "BoltzTraP2 interpolated the bands from 468 k-points that symmetry leaves distinct, and misses further points near the edges by about 1 meV. The crystal's lattice planes lie up to 11.8 Å apart, so each k-point near a band edge was put on a line of 16 across the zone, at right angles to those planes. As a check, the sums were repeated with lines of half as many, and with a Fourier series that is smoother from one line to the next, each time with other random shifts. That changes the given tables of Seebeck coefficients and conductivities by 4% or less, with a coefficient's size taken as at least 86 μV/K and at most 500.", "The values without an axis are for grains of all orientations side by side. It can conduct under 5% as well along b as it does at best, so the coefficient there is of little use.", "The highest power factor is sought among the dopings of 10¹⁷ to 10²¹ per cm³ that give the coefficient the carriers' own sign, and leave the Fermi level within 0.5 eV of the gap. At 600 and 900 K it is still rising at one of those limits."]}, "run_times": {"this_property": ["r²SCAN+SOC single point with band energies, 5 runs (18 atoms, 32 k-points): from 16 s (bands at 9 k-points) to 3.6 min (bands at 185 k-points) on 16 vCPUs, summing to 7.0 min.", "BoltzTraP2, band interpolation and Boltzmann transport, 3 runs (18 atoms, 13 bands): from 14 s (257 irreducible k-points) to 18 s (468 irreducible k-points) on 4 vCPUs (Intel Xeon), summing to 46 s.", "BoltzTraP2, band interpolation and search for valleys (18 atoms, 13 bands, 104 irreducible k-points): 2 s on 4 vCPUs (Intel Xeon).", "Together these used 1.9 vCPU-hours."]}}